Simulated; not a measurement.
{"formula": "Ba2EuNbO6", "space_group": "Fm-3m", "property": "lattice thermal conductivity", "of": {"temperature_K": 300}, "method": {"name": "harmonic phonons by finite displacements in r²SCAN", "program": "Our DFT code for the forces and phonopy 4.13 for the interpolation, with our own scripts for the force constants and sums", "known_error": "In our tests of r²SCAN, 11 of 136 crystals with a measured structure had an imaginary mode, and in 7 crystals whose lowest mode was at 20i to 73i cm⁻¹, VASP's lay within 9 cm⁻¹ of it."}, "notes": ["Its magnetic state has less symmetry than its space group, as has any distortion that comes with it, which can split modes, and where it makes two kinds of one named point, the softer is listed.", "The remaining notes are on the crystal's structure and ground state.", "A real form can lie above another if it is made at high pressure or temperature. DFT can also misrank two forms, as r²SCAN puts rutile above anatase, and hcp Co above bcc.", "r²SCAN puts Eu's filled 4f levels too high, which narrows the gap of a compound of divalent Eu or closes it, and its volume can be 5% too small. It also binds trivalent Eu too weakly, by about 0.6 eV for each Eu atom beyond its usual error, in our test against measurement.", "Beside the open 4f shell of trivalent Ce, Eu or Yb, the gap in r²SCAN usually opens at the 4f levels, and was 4 to 8 times too narrow in our tests on five oxides.", "r²SCAN can choose the wrong magnetic order, or give one to a crystal that really has none."], "caution": "Some of these results are doubtful; see the notes after them.", "structure": {"cell": {"a": 8.538}, "sites": [["Ba", "8c", 0.25, 0.25, 0.25], ["Eu", "4a", 0, 0, 0], ["Nb", "4b", 0.5, 0.5, 0.5], ["O", "24e", 0.2665, 0, 0]], "relaxed_in": "r²SCAN", "starting_structure": "a calculated one from the Materials Project"}, "values": {"conductivity_W_per_m_K": null}, "ground_state": {"method": "r²SCAN", "program": "our DFT code", "energy_above_hull_meV_per_atom": 7, "magnetic_order": "ferromagnetic", "kind_of_order_is_decided_in_this_method": false}, "notes_on_the_results": {"notes": ["No conductivity was calculated, since the Boltzmann equation needs every phonon to be real.", "There are imaginary modes at 2 of the 4 wavevectors that were calculated. The lowest calculated mode is 112i cm⁻¹ at Γ. It has 100% of its kinetic energy on O. O moves furthest. So the crystal would distort at 0 K, unless zero-point motion prevents it. Heat can make such a structure stable, which harmonic phonons can't show.", "The remaining notes are on the crystal's structure and ground state.", "The crystal lies 7 meV per atom above another structure of this formula, one from the Materials Project in space group I4/m.", "Its Eu has a moment of about 6 μB, which marks it as trivalent, or nearly so. The real trivalent ion has no moment in its ground state, since its orbital moment, which is left out here, cancels its spin. r²SCAN also puts its one empty majority-spin 4f level at or just above the Fermi level, which closes any real gap or makes it far too narrow.", "The magnetic order is undecided, since the lowest states are too close to rank with confidence.", "The gap depends on the order: in r²SCAN and on the same k-points, another state, with opposed spins and no net moment, has a gap that is 0.06 eV wider.", "A distortion to a lower symmetry strains the crystal by up to 0.5% and shifts atoms by up to 0.01 Å, which is averaged out in the structure that is given."]}, "run_times": {"this_property": ["Our DFT code, r²SCAN single point (10 atoms, 400 k-points, spin-polarised): 32 s on 4 vCPUs (AMD EPYC).", "Our DFT code, r²SCAN single point, 34 runs (spin-polarised): from 32 s (10 atoms, 400 k-points) to 2.3 min (20 atoms, 200 k-points) on 16 vCPUs, summing to 41 min.", "Our DFT code, PBEsol+U single point, 4 runs (10 atoms, spin-polarised): from 7 s (50 k-points, light settings) to 10 s (4×4×4 k-mesh) on 4 vCPUs (AMD EPYC), summing to 34 s.", "Our DFT code, PBEsol+U search for the lowest filling of the orbitals, 2 runs (10 atoms, 16 k-points, spin-polarised, light settings): 4 to 23 s each on 4 vCPUs (AMD EPYC).", "Our DFT code, PBEsol+U relaxation (10 atoms, 4×4×4 k-mesh, spin-polarised, 6 steps): 22 s on 4 vCPUs (AMD EPYC).", "Our DFT code, PBEsol+U relaxation (10 atoms, 7×7×7 k-mesh, spin-polarised, 2 steps): 12 s on 16 vCPUs (AMD EPYC).", "Our DFT code, PBEsol+U single point with band energies, 3 runs (10 atoms, 7×7×7 k-mesh, spin-polarised): from 18 s (bands at 3 k-points) to 22 s (bands at 15 k-points) on 4 vCPUs, summing to 61 s.", "Our DFT code, PBEsol+U DFPT permittivity and Born charges with their ground state (10 atoms, 98 k-points, further k-points of its own for the field's response, spin-polarised): 27 s on 16 vCPUs (AMD EPYC).", "phonopy, phonon spectrum and thermal properties from given force constants (10 atoms): 2 s on 4 vCPUs (AMD EPYC).", "phonopy, phonon density of states from given force constants (10 atoms): 2 s on 4 vCPUs (AMD EPYC).", "Together these used 11 vCPU-hours."]}}